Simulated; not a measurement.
{"formula": "Cd2ZnO3", "space_group": "Imm2", "property": "phonon spectrum", "method": {"name": "harmonic phonons by finite displacements in r²SCAN", "program": "The DFT code for the forces and phonopy 4.13 for the dynamical matrices, with our own scripts for the force constants, their interpolation and the sums", "known_error": "In our tests of r²SCAN on insulators without moments, the highest optical frequency at Γ, without any longitudinal shift, was typically 1.3% from the measured one (91 crystals) and the entropy at 298 K 1.2% (62), with nine in ten within about 6 and 4%, but one soft polar mode was 30% too low. Those tests had phonopy's usual interpolation, and not this one, which hasn't been tested against measurement. It's least sure for the softest sound waves, which it can make too stiff or too soft, and so for the displacements, above all in layers, chains or molecules."}, "notes": ["The force constants are from frozen waves at 5 distinct wavevectors, on a superlattice that is at least 6 Å across. One further wave was calculated apart, and the interpolation doesn't use it.", "On a superlattice under 10 Å across the displacements may be off by 5% or more, since it has few of the long waves on which they rest.", "The sums over the modes are given whether or not the crystal survives to each temperature, and leave out anharmonicity and thermal expansion.", "An instability between the calculated wavevectors could be missed, as could a weak one to a uniform strain.", "The Debye temperature is that of a Debye spectrum with the same mean frequency, and can lie far from the usual one, which rests on the sound waves.", "Wavevectors q are in the reciprocal axes of the conventional cell. After ≡ comes the shortest equivalent one.", "The remaining notes are on the crystal's structure and ground state.", "The gap of an oxide of Zn, Cd, In or tetravalent Sn in r²SCAN is often half the real one."], "caution": "Some of these results are doubtful; see the notes after them.", "values": {"has_imaginary_modes": false, "highest_frequency_cm-1": 531, "optical_frequencies_at_gamma_cm-1": [61, 92, 119, 125, 198, 199, 339, 357, 360, 384, 407, 445, 446, 480, 516], "frequencies_at_zone_boundary_cm-1": {"q = (0, 0, 1) ≡ (0, 1, 0)": [37, 39, 70, 80, 91, 95, 131, 166, 214, 355, 357, 389, 392, 417, 438, 479, 506, 527], "q = (0, 1/2, 1/2)": [48, 49, 53, 70, 78, 87, 146, 177, 213, 369, 371, 371, 395, 399, 418, 485, 503, 527], "q = (1/2, 0, 1/2)": [49, 57, 82, 94, 114, 122, 191, 193, 219, 377, 381, 406, 414, 451, 454, 466, 483, 509], "q = (1/2, 1/2, 0)": [69, 71, 80, 97, 103, 119, 176, 195, 217, 386, 396, 413, 433, 434, 452, 474, 479, 511]}, "dispersion_cm-1": {"(ζ, 0, 0)": {"ζ = 0": [0, 0, 0, 61, 92, 119, 125, 198, 199, 339, 357, 360, 384, 407, 445, 446, 480, 516], "ζ = 1/4*": [33, 51, 90, 100, 108, 111, 146, 200, 201, 375, 381, 403, 406, 425, 443, 447, 471, 510], "ζ = 1/2*": [56, 77, 83, 98, 101, 121, 175, 201, 212, 383, 402, 411, 429, 439, 452, 471, 480, 512], "ζ = 3/4*": [59, 66, 74, 87, 91, 131, 166, 179, 199, 389, 393, 401, 403, 433, 447, 463, 486, 511], "ζ = 1": [37, 39, 70, 80, 91, 95, 131, 166, 214, 355, 357, 389, 392, 417, 438, 479, 506, 527]}, "(0, ζ, 0)": {"ζ = 0": [0, 0, 0, 61, 92, 119, 125, 198, 199, 339, 357, 360, 384, 407, 445, 446, 480, 516], "ζ = 1/4*": [11, 17, 39, 59, 93, 114, 122, 194, 204, 340, 361, 376, 381, 409, 429, 459, 479, 521], "ζ = 1/2*": [21, 37, 53, 76, 94, 102, 113, 188, 209, 344, 371, 373, 412, 413, 414, 464, 483, 528], "ζ = 3/4*": [30, 46, 57, 88, 95, 96, 116, 176, 213, 350, 364, 381, 400, 416, 435, 473, 494, 530], "ζ = 1": [37, 39, 70, 80, 91, 95, 131, 166, 214, 355, 357, 389, 392, 417, 438, 479, 506, 527]}, "(0, 0, ζ)": {"ζ = 0": [0, 0, 0, 61, 92, 119, 125, 198, 199, 339, 357, 360, 384, 407, 445, 446, 480, 516], "ζ = 1/4*": [32, 37, 58, 76, 90, 99, 103, 200, 207, 351, 371, 380, 402, 409, 420, 429, 497, 523], "ζ = 1/2*": [49, 49, 52, 69, 75, 87, 141, 191, 205, 370, 370, 373, 395, 404, 416, 479, 505, 526], "ζ = 3/4*": [41, 44, 47, 64, 88, 93, 152, 184, 198, 360, 364, 384, 398, 409, 431, 486, 503, 527], "ζ = 1": [37, 39, 70, 80, 91, 95, 131, 166, 214, 355, 357, 389, 392, 417, 438, 479, 506, 527]}}, "density_of_states": {"bin_width_cm-1": 40, "percent_of_modes": [2, 15, 14, 4, 9, 5, 0, 0, 1, 14, 16, 11, 7, 2]}, "mean_frequency_cm-1": 274, "mean_frequency_by_element_cm-1": {"Cd": 119, "Zn": 177, "O": 408}, "debye_temperature_of_the_mean_frequency_K": 525, "widest_gap_cm-1": 120, "branch_groups": [{"branches": 9, "range_cm-1": [0, 219], "kinetic_energy_percent": {"Cd": 62, "Zn": 30}}, {"branches": 9, "range_cm-1": [339, 531], "kinetic_energy_percent": {"O": 93}}], "zero_point_energy_meV_per_atom": 50.9, "vibrational_free_energy_meV_per_atom": {"50 K": 50, "100 K": 47, "200 K": 31, "298 K": 8, "600 K": -104, "1000 K": -310}, "vibrational_entropy_J_per_K_mol_atoms": {"50 K": 3.9, "100 K": 9.6, "200 K": 19.4, "298 K": 27.1, "600 K": 42.9, "1000 K": 55.3}, "isochoric_heat_capacity_J_per_K_mol_atoms": {"50 K": 6.1, "100 K": 10.8, "200 K": 17.6, "298 K": 20.9, "600 K": 23.8, "1000 K": 24.5}, "isochoric_specific_heat_at_298_K_J_per_g_K": 0.37, "mean_on_site_force_constant_N_per_m": {"Cd": 148, "Zn": 158, "O": 167}, "rms_displacement_along_one_axis_at_298_K_Å": {"Cd": 0.117, "Zn": 0.104, "O": 0.11}, "rms_displacement_along_one_axis_at_0_K_Å": {"Cd": 0.043, "Zn": 0.045, "O": 0.058}, "rms_displacement_by_axis_at_298_K_Å": {"Cd": {"a": 0.117, "b": 0.113, "c": 0.119}, "Zn": {"a": 0.107, "b": 0.099, "c": 0.107}, "O": {"a": 0.111, "b": 0.105, "c": 0.114}}}, "structure": {"cell": {"a": 3.42, "b": 10.414, "c": 4.924}, "sites": [["Cd", "4d", 0, 0.3369, 0], ["Zn", "2a", 0, 0, 0.0044], ["O", "2b", 0, 0.5, 0.7157], ["O", "4d", 0, 0.1548, 0.7773]], "relaxed_in": "r²SCAN", "starting_structure": "a calculated one from the Alexandria database"}, "ground_state": {"method": "r²SCAN", "program": "dft", "energy_above_hull_meV_per_atom": 77, "magnetic_order": "none"}, "notes_on_the_results": {"notes": ["For the interpolation, each force constant is shared among its pair's periodic images, with weights that fall as the seventh power of their distance, and the shares are then adjusted to meet Born and Huang's conditions of rotational invariance and zero stress. That leaves the modes at the superlattice's own wavevectors as they were calculated.", "Calculated apart, the lowest mode is 22 cm⁻¹ at q = (1/8, 1/8, 0), where the interpolation gives 23.", "With so small a gap the electrons are smeared by 0.15 eV, as a metal's are, which can put some of them across it.", "The band gap in r²SCAN is too small for Born charges, so the LO–TO splitting is left out near Γ, and the top of each band of modes may be too low. So may the highest frequency, and any gap between the bands may be too wide or not be real.", "The zone's boundary is listed only where a wave doubles the cell. The softest mode there has 58% of its kinetic energy on Cd, 28% on Zn and 14% on O, and moves the atoms mostly along a.", "The dispersion's lines are in the reciprocal axes of the conventional cell, and run from Γ up to the wave that doubles the primitive cell. A point with * is interpolated, which is least sure for the lowest branches, and can make a real mode imaginary, or an imaginary one real. On a superlattice under 10 Å across, a low mode with * can be off by half or more, as one was in our test of HfVGe. Without the LO–TO splitting, its longitudinal modes may be too low at ζ = 0, and any interpolated point is less sure."]}, "run_times": {"this_property": ["r²SCAN single point (6 atoms, 1,080 k-points): 26 s on 4 vCPUs (AMD EPYC).", "r²SCAN single point, 59 runs: from 14 s (6 atoms, 1,080 k-points) to 4.8 min (48 atoms, 150 k-points) on 16 vCPUs, summing to 60 min.", "phonopy, phonon spectrum and thermal properties from given force constants (6 atoms): 2 s on 4 vCPUs (AMD EPYC).", "phonopy, phonon spectrum and thermal properties from given force constants (6 atoms): 2 s on 1 vCPU (Intel Xeon).", "phonopy, phonon density of states from given force constants (6 atoms): 1 s on 1 vCPU (Intel Xeon).", "phonopy, phonon dispersion from given force constants (6 atoms): 1 s on 1 vCPU (Intel Xeon).", "Together these used 16 vCPU-hours."]}}